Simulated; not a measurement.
{"formula": "CuI", "space_group": "F-43m", "property": "sound speeds, the Debye temperature, and rough estimates of the thermal conductivity", "method": {"name": "Christoffel's equation for sound, starting from the crystal as relaxed in LDA", "program": "dft", "run_in": "LDA", "by_quantity": ["Debye temperature, longitudinal speed of sound, transverse speed of sound: LDA, from the elastic constants"], "in_general": "The elastic constants, from strained cells in the ground state's own method, give the speeds and the Debye temperature. Cahill's model gives the conductivity of a glass, and Slack's formula a rough one for the crystal, with no scattering calculated and the anharmonicity guessed from Poisson's ratio. In our test on 51 measured crystals, with r²SCAN's elastic constants, Slack's was typically off by a factor of 2.6, either way. The ground state's own program gives the stresses. Our own scripts fit the elastic constants to them, and apply the published formulas."}, "structure": {"cell": {"a": 5.864}, "sites": [["Cu", "4a", 0, 0, 0], ["I", "4c", 0.25, 0.25, 0.25]], "relaxed_in": "LDA", "starting_structure": "a measured one from the Crystallography Open Database"}, "values": {"longitudinal_sound_speed_of_a_polycrystal_in_km/s": 3.6, "shear_sound_speed_of_a_polycrystal_in_km/s": 1.72, "Debye_mean_of_the_sound_speeds_in_km/s": 1.91, "highest_sound_speed_in_any_direction_in_km/s": 3.83, "lowest_sound_speed_in_any_direction_in_km/s": 1.31, "acoustic_impedance_of_a_polycrystal_in_MRayl": 22.6, "Debye_temperature_from_the_elastic_constants_in_K": 194, "least_lattice_thermal_conductivity_at_300_K_by_Cahill's_model_in_W/(m_K)": 0.44, "lattice_thermal_conductivity_at_300_K_by_Slack's_formula_in_W/(m_K)": 2.8}, "notes_on_the_results": {"notes": ["Sound, from the elastic constants by the DFT code's LDA: in a polycrystal 3.60 km/s lengthwise and 1.72 in shear, from a bulk modulus of 56.5 GPa, a shear modulus of 18.6 GPa and a density of 6.27 g/cm³. Its acoustic impedance is 22.6 MRayl.", "The three waves' speeds in km/s are 3.36, 2.07 and 2.07 along a. Over all directions they range from 1.31 to 3.83.", "Debye temperature: 194 K, from a mean speed of 1.91 km/s, which is over the single crystal's directions and weights the slowest waves most.", "Cahill's model gives 0.44 W/(m K) at 300 K for the conductivity that its lattice would have as a glass, which is roughly the least that it could have.", "Slack's formula gives 2.8 W/(m K) at 300 K, for 2 atoms in the primitive cell and a Grüneisen parameter of 2.15, which is only guessed from Poisson's ratio, 0.35. No scattering of phonons was calculated."]}, "run_times": {"this_calculation": ["LDA relaxation in a fixed cell for the elastic constants, 2 runs (2 atoms, 7×7×7 k-mesh, 3 steps): 5 to 20 s each on 4 vCPUs (Intel Xeon)."]}}